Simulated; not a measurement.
{"formula": "C3H10N2O3", "space_group": "P2_1/c", "property": "effective masses", "method": {"name": "r²SCAN+rVV10 without spin–orbit coupling or phonons, as the bare bands' conductivity masses, averaged over each edge's carriers at 300 K", "program": "The DFT code and BoltzTraP2 26.3.1"}, "notes": ["A carrier's mass is the harmonic mean over directions.", "The distance to the next band is the least at one k-point, among the states within 0.1 eV of the edge.", "Values are capped at 50 mₑ. A heavier mass is only rough, and the interpolation's noise can make it far too light.", "Coordinates of k are in the reciprocal axes of the conventional cell.", "The remaining notes are on the crystal's structure and ground state.", "In a crystal of molecules, the gap in r²SCAN+rVV10 was typically 35 to 45% narrower than by G₀W₀ in our tests."], "caution": "Some of these results are doubtful; see the notes after them.", "values": {"electron_mass_mₑ": 1.3, "electron_masses_by_direction_mₑ": {"at 2° from [101]": 1.0, "along b": 1.1, "at 4° from [10−1]": 2.2}, "electron_density_of_states_mass_mₑ": 1.4, "effective_density_of_conduction_states_at_300_K_per_cm3": 4e+19, "conduction_bottom_at": "Γ", "distance_to_the_next_conduction_band_eV": 0.61, "hole_mass_mₑ": 9.1, "hole_masses_by_direction_mₑ": {"along a": 3.4, "normal to the ab plane": 40, "along b": "over 50"}, "hole_density_of_states_mass_mₑ": 14, "effective_density_of_valence_states_at_300_K_per_cm3": 1.3e+21, "valence_top_at": "zone-boundary point k = (0.5, 0.5, −0.5)", "distance_to_the_next_valence_band_eV": 0.0}, "structure": {"cell": {"a": 7.749, "b": 8.666, "c": 8.059, "beta": 98.96}, "sites": [["C", "4e", 0.1197, 0.009, 0.2475], ["C", "4e", 0.1521, 0.8372, 0.2278], ["C", "4e", 0.3187, 0.0993, 0.4975], ["H", "4e", 0.0116, 0.0205, 0.3185], ["H", "4e", 0.0442, 0.7122, 0.6407], ["H", "4e", 0.0806, 0.0595, 0.1235], ["H", "4e", 0.1593, 0.7231, 0.8473], ["H", "4e", 0.2881, 0.0256, 0.794], ["H", "4e", 0.3206, 0.1762, 0.2576], ["H", "4e", 0.3191, 0.6944, 0.1211], ["H", "4e", 0.3285, 0.6179, 0.5628], ["H", "4e", 0.354, 0.1205, 0.9614], ["H", "4e", 0.4232, 0.6779, 0.7586], ["O", "4e", 0.2535, 0.5003, 0.0846], ["O", "4e", 0.2932, 0.0263, 0.9173], ["O", "4e", 0.4258, 0.2045, 0.5586], ["N", "4e", 0.2705, 0.0954, 0.3274], ["N", "4e", 0.3176, 0.6925, 0.6625]], "relaxed_in": "r²SCAN+rVV10", "starting_structure": "a measured one from the Crystallography Open Database"}, "ground_state": {"method": "r²SCAN+rVV10", "program": "dft", "energy_above_hull_meV_per_atom": 64, "magnetic_order": "none"}, "notes_on_the_results": {"notes": ["Holes, whose edge lies at the zone-boundary point k = (0.5, 0.5, −0.5): 3.39 mₑ along a, 40.0 normal to the ab plane and 100 along b, with a harmonic mean of 9.09. Their density-of-states mass, with all bands and valleys, is 14.1 mₑ. Two bands meet at the edge, to within 5 meV.", "The remaining notes are on the crystal's structure and ground state.", "Its volume ends 6% smaller than in the measured structure from which it began. The calculation leaves out thermal and zero-point expansion."], "on_the_method": {"known_error": "We have no test on crystals of molecules or on bands as narrow as its holes', whose masses depend strongly on the functional, and whose real carriers often hop as small polarons."}}, "run_times": {"this_property": ["r²SCAN+rVV10 single point with band energies, 5 runs (72 atoms, 3×3×3 k-mesh): from 11 s (bands at 33 k-points) to 55 s (bands at 320 k-points) on 16 vCPUs, summing to 2.5 min.", "BoltzTraP2, band interpolation and Boltzmann transport (72 atoms, 10 bands, 400 irreducible k-points): 7 s on 4 vCPUs (AMD EPYC).", "Together these used 41 vCPU-minutes."]}}